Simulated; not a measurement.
{"formula": "Fe3ZnSb12", "space_group": "R-3", "property": "band gap", "method": {"name": "HSE06, without phonons or spin–orbit coupling", "program": "dft", "known_error": "In our tests HSE06 closed several narrow gaps, of up to 0.3 eV, and an optical one of 0.75 eV. A zero can also be false where the real crystal has a lower symmetry."}, "notes": ["The run keeps the crystal's symmetry, so it could miss a gap that needs orbitals or charges to order.", "The remaining notes are on the crystal's structure and ground state.", "r²SCAN puts the magnetic metals Cr, Fe and Co too low in energy beside many of their compounds, so one that has been made can seem unstable, most of all where that element is among its competing phases.", "r²SCAN can give a metal moments that are too large, or that the real one lacks, and can choose the wrong order."], "structure": {"cell": {"a": 13.139, "c": 8.063}, "sites": [["Fe", "9d", 0.5, 0, 0.5], ["Zn", "3b", 0, 0, 0.5], ["Sb", "18f", 0.0084, 0.1829, 0.3236], ["Sb", "18f", 0.0596, 0.7837, 0.1166]], "relaxed_in": "r²SCAN", "starting_structure": "a calculated one, made by putting other elements into a structure from the Materials Project or the Crystallography Open Database and relaxing it with the learned potential PET-OMat"}, "values": {"band_gap_eV": 0.0}, "ground_state": {"method": "r²SCAN", "program": "dft", "energy_above_hull_meV_per_atom": 85, "band_gap_eV": 0.0, "band_gap_with_spin_orbit_eV": 0.0, "magnetic_order": "antiferromagnetic"}, "run_times": {"this_property": ["HSE06 single point with band energies (32 atoms, 2×2×2 k-mesh, bands at 4 k-points, spin-polarised): 2.2 min on 32 vCPUs (AMD EPYC).", "HSE06 single point (32 atoms, 2×2×2 k-mesh, spin-polarised): 61 s on 32 vCPUs (AMD EPYC).", "Together these used 1.7 vCPU-hours."]}}